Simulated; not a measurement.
{"material": "Pb(001) on CoSi(110) (FeSi structure)", "family": "metal films on silicides and a germanide", "design": {"metal": "Pb(001)", "substrate": "CoSi(110)"}, "interface": "Pb(001) on CoSi(110) (FeSi structure)", "metal_structure": "fcc", "model": "A clean film on a clean face, at 0 K. It is strained to a common cell with at least six of its atoms to a layer, and never to a smaller one or a multiple of that, even where the two lattices match, so it usually meets the face at many different sites. The work of adhesion is the work to part them, or twice the metal's surface energy if that is less. The contact angle follows from it by the Young–Dupré equation.", "method": "r²SCAN+rVV10 with PAW at 450 eV, in the DFT code. The learned potential PET-MAD searched for the face's reconstruction and the film's placing, and DFT relaxed the lowest that it found, with the ceramic's lower half held and the film's outer layers rigid. There is no dipole correction. Each material's crystal and surface energy, and an insulator's band edges, were calculated once beforehand, and aren't among this design's timed runs.", "check_against_measurements": {"summary": "No measurement of wetting was found for these crystals, so the values are unchecked. On insulating oxides and halides, the same method's changes were 0.73 J/m² off, against 0.84 for predicting none.", "properties": {}}, "caution": "Some of these results are doubtful; see the notes after them.", "work_of_adhesion_J_per_m2": 0.93, "work_to_part_J_per_m2": 1.23, "work_to_part_before_sides_relax_J_per_m2": 1.63, "work_to_part_by_PET_MAD_J_per_m2": 0.93, "given_back_as_sides_relax_J_per_m2": {"film": 0.34, "ceramic": 0.06}, "contact_angle_degrees": 0, "metal_surface_energy_J_per_m2": 0.47, "ceramic_surface_energy_mean_of_both_faces_J_per_m2": 2.45, "first_layer_above_highest_ceramic_atom_angstrom": 1.91, "first_layer_to_nearest_ceramic_atom": {"Pb–Si": {"least_angstrom": 2.78, "mean_angstrom": 2.88, "film_atoms": 9, "film_atoms_near_the_least": 9, "near_means_within_angstrom": 0.35}, "Pb–Co": {"least_angstrom": 2.78, "mean_angstrom": 3.05, "film_atoms": 9, "film_atoms_near_the_least": 6, "near_means_within_angstrom": 0.35}}, "in_the_top_angstrom_of_a_cell_of_the_bare_face": "2 Si and 1 Co", "area_angstrom2": 108.3, "film_principal_strains": [0.0199, -0.0384], "angle_as_laid_between_film_shortest_in_plane_bond_and_face_shortest_repeat_degrees": 11.4, "k_mesh": [4, 2, 1], "crystals": ["CoSi is indexed in P213, with a = 4.376 Å, as DFT relaxed it. It started from the Crystallography Open Database's entry 1010036, which PET-MAD relaxed first."], "structure_relaxed_by_PET_MAD": {"cell_angstrom": [[-6.188, 4.376, 0.0], [-6.188, -13.127, 0.0], [0.0, 0.0, 29.724]], "elements": ["Si", "Si", "Si", "Si", "Co", "Co", "Co", "Co", "Si", "Si", "Si", "Si", "Co", "Co", "Co", "Co", "Co", "Co", "Co", "Co", "Co", "Co", "Co", "Co", "Si", "Si", "Si", "Si", "Si", "Si", "Si", "Si", "Si", "Si", "Si", "Si", "Co", "Co", "Co", "Co", "Si", "Si", "Si", "Si", "Co", "Co", "Co", "Co", "Co", "Co", "Co", "Co", "Co", "Co", "Co", "Co", "Si", "Si", "Si", "Si", "Si", "Si", "Si", "Si", "Si", "Si", "Si", "Si", "Co", "Co", "Co", "Co", "Si", "Si", "Si", "Si", "Co", "Co", "Co", "Co", "Co", "Co", "Co", "Co", "Co", "Co", "Co", "Co", "Si", "Si", "Si", "Si", "Si", "Si", "Si", "Si", "Pb", "Pb", "Pb", "Pb", "Pb", "Pb", "Pb", "Pb", "Pb", "Pb", "Pb", "Pb", "Pb", "Pb", "Pb", "Pb", "Pb", "Pb", "Pb", "Pb", "Pb", "Pb", "Pb", "Pb", "Pb", "Pb", "Pb", "Pb", "Pb", "Pb", "Pb", "Pb", "Pb", "Pb", "Pb", "Pb"], "positions_angstrom": [[-9.147, -6.095, 5.5], [-2.959, -6.095, 5.5], [-9.147, -10.471, 5.5], [-2.959, -1.719, 5.5], [-8.607, -8.262, 6.094], [-8.607, -3.887, 6.094], [-2.418, 0.489, 6.094], [-2.418, -3.887, 6.094], [-6.723, -7.01, 6.042], [-6.723, -2.634, 6.042], [-6.723, -11.386, 6.042], [-6.723, 1.741, 6.042], [-6.255, -4.866, 6.728], [-6.255, -0.49, 6.728], [-6.255, -9.242, 6.728], [-6.255, 3.885, 6.728], [-10.795, -7.004, 6.892], [-4.607, -7.004, 6.892], [-4.607, 1.748, 6.892], [-4.607, -2.628, 6.892], [-8.393, -6.088, 7.656], [-8.393, -1.712, 7.656], [-8.393, -10.463, 7.656], [-2.205, -1.712, 7.656], [-10.289, -4.767, 7.426], [-4.101, -4.767, 7.426], [-10.289, -9.143, 7.426], [-4.101, -0.392, 7.426], [-7.729, -8.329, 8.167], [-7.729, -3.953, 8.167], [-1.541, 0.422, 8.167], [-7.729, 0.422, 8.167], [-6.16, -6.151, 8.536], [-6.16, -1.776, 8.536], [-6.16, -10.527, 8.536], [-6.16, 2.6, 8.536], [-11.71, -8.279, 9.136], [-5.522, -8.279, 9.136], [-5.522, 0.472, 9.136], [-5.522, -3.904, 9.136], [-9.87, -6.968, 9.112], [-3.682, -6.968, 9.112], [-3.682, 1.784, 9.112], [-3.682, -2.592, 9.112], [-9.282, -4.831, 9.768], [-3.094, -4.831, 9.768], [-9.282, -9.207, 9.768], [-3.094, -0.456, 9.768], [-7.725, -7.021, 10.037], [-7.728, -2.646, 10.036], [-7.723, -11.394, 10.031], [-1.54, -2.646, 10.029], [-5.296, -10.465, 10.671], [-5.303, -6.094, 10.678], [-5.3, 2.66, 10.654], [-5.304, -1.722, 10.664], [-7.151, -4.776, 10.686], [-7.155, -0.403, 10.676], [-7.144, -9.152, 10.684], [-0.961, -0.404, 10.663], [-10.842, -8.332, 11.245], [-4.659, -8.329, 11.257], [-4.664, 0.418, 11.23], [-4.663, -3.962, 11.264], [-9.262, -6.148, 11.644], [-3.095, -6.134, 11.644], [-9.267, -10.522, 11.619], [-3.096, -1.774, 11.626], [-8.617, -8.289, 12.185], [-8.63, -3.901, 12.193], [-2.432, 0.468, 12.172], [-2.442, -3.896, 12.184], [-6.742, -6.95, 12.356], [-6.737, -2.568, 12.338], [-6.735, -11.33, 12.327], [-6.748, 1.803, 12.313], [-6.215, -4.807, 12.885], [-6.211, -0.422, 12.852], [-6.208, -9.199, 12.898], [-6.207, 3.93, 12.836], [-10.784, -7.041, 13.075], [-4.603, -7.038, 13.091], [-4.607, 1.732, 13.036], [-4.601, -2.65, 13.08], [-8.4, -6.081, 13.78], [-8.389, -1.663, 13.743], [-8.42, -10.478, 13.753], [-2.223, -1.688, 13.751], [-10.249, -4.829, 13.688], [-4.115, -4.801, 13.785], [-10.302, -9.198, 13.694], [-4.09, -0.376, 13.65], [-7.83, -8.335, 14.315], [-7.734, -3.867, 14.292], [-1.518, 0.427, 14.275], [-7.735, 0.493, 14.275], [-11.254, -0.529, 16.955], [-7.836, -1.379, 16.482], [-10.521, 2.381, 15.877], [-11.596, -3.415, 15.731], [-8.541, -4.74, 16.882], [-13.221, -6.347, 16.213], [-16.304, -2.993, 15.901], [-13.413, -10.508, 16.334], [-16.478, -7.037, 15.827], [-12.58, 1.399, 19.223], [-9.025, 1.031, 18.919], [-5.715, 0.353, 18.929], [-13.357, -2.174, 19.183], [-9.891, -2.548, 19.134], [-14.277, -5.363, 19.06], [-10.837, -5.968, 19.178], [-14.751, -8.659, 18.846], [-11.39, -9.332, 19.063], [-11.357, -0.608, 21.747], [-7.919, -1.094, 21.747], [-10.67, 2.795, 21.747], [-12.045, -4.012, 21.747], [-8.607, -4.498, 21.747], [-12.732, -7.415, 21.747], [-15.483, -3.525, 21.747], [-13.42, -10.818, 21.747], [-16.17, -6.929, 21.747], [-12.732, 1.336, 24.224], [-9.294, 0.85, 24.224], [-5.857, 0.364, 24.224], [-13.42, -2.067, 24.224], [-9.982, -2.553, 24.224], [-14.108, -5.47, 24.224], [-10.67, -5.956, 24.224], [-14.795, -8.873, 24.224], [-11.357, -9.36, 24.224]]}, "structure_relaxed_by_DFT": {"cell_angstrom": [[-6.188, 4.376, 0.0], [-6.188, -13.127, 0.0], [0.0, 0.0, 29.724]], "elements": ["Si", "Si", "Si", "Si", "Co", "Co", "Co", "Co", "Si", "Si", "Si", "Si", "Co", "Co", "Co", "Co", "Co", "Co", "Co", "Co", "Co", "Co", "Co", "Co", "Si", "Si", "Si", "Si", "Si", "Si", "Si", "Si", "Si", "Si", "Si", "Si", "Co", "Co", "Co", "Co", "Si", "Si", "Si", "Si", "Co", "Co", "Co", "Co", "Co", "Co", "Co", "Co", "Co", "Co", "Co", "Co", "Si", "Si", "Si", "Si", "Si", "Si", "Si", "Si", "Si", "Si", "Si", "Si", "Co", "Co", "Co", "Co", "Si", "Si", "Si", "Si", "Co", "Co", "Co", "Co", "Co", "Co", "Co", "Co", "Co", "Co", "Co", "Co", "Si", "Si", "Si", "Si", "Si", "Si", "Si", "Si", "Pb", "Pb", "Pb", "Pb", "Pb", "Pb", "Pb", "Pb", "Pb", "Pb", "Pb", "Pb", "Pb", "Pb", "Pb", "Pb", "Pb", "Pb", "Pb", "Pb", "Pb", "Pb", "Pb", "Pb", "Pb", "Pb", "Pb", "Pb", "Pb", "Pb", "Pb", "Pb", "Pb", "Pb", "Pb", "Pb"], "positions_angstrom": [[-9.147, -6.095, 5.5], [-2.959, -6.095, 5.5], [-9.147, -10.471, 5.5], [-2.959, -1.719, 5.5], [-8.607, -8.262, 6.094], [-8.607, -3.887, 6.094], [-2.418, 0.489, 6.094], [-2.418, -3.887, 6.094], [-6.723, -7.01, 6.042], [-6.723, -2.634, 6.042], [-6.723, -11.386, 6.042], [-6.723, 1.741, 6.042], [-6.255, -4.866, 6.728], [-6.255, -0.49, 6.728], [-6.255, -9.242, 6.728], [-6.255, 3.885, 6.728], [-10.795, -7.004, 6.892], [-4.607, -7.004, 6.892], [-4.607, 1.748, 6.892], [-4.607, -2.628, 6.892], [-8.393, -6.088, 7.656], [-8.393, -1.712, 7.656], [-8.393, -10.463, 7.656], [-2.205, -1.712, 7.656], [-10.289, -4.767, 7.426], [-4.101, -4.767, 7.426], [-10.289, -9.143, 7.426], [-4.101, -0.392, 7.426], [-7.729, -8.329, 8.167], [-7.729, -3.953, 8.167], [-1.541, 0.422, 8.167], [-7.729, 0.422, 8.167], [-6.16, -6.151, 8.536], [-6.16, -1.776, 8.536], [-6.16, -10.527, 8.536], [-6.16, 2.6, 8.536], [-11.71, -8.279, 9.136], [-5.522, -8.279, 9.136], [-5.522, 0.472, 9.136], [-5.522, -3.904, 9.136], [-9.87, -6.968, 9.112], [-3.682, -6.968, 9.112], [-3.682, 1.784, 9.112], [-3.682, -2.592, 9.112], [-9.282, -4.831, 9.768], [-3.094, -4.831, 9.768], [-9.282, -9.207, 9.768], [-3.094, -0.456, 9.768], [-7.726, -7.014, 10.052], [-7.729, -2.641, 10.052], [-7.725, -11.385, 10.045], [-1.544, -2.64, 10.046], [-5.293, -10.467, 10.668], [-5.302, -6.09, 10.68], [-5.298, 2.659, 10.654], [-5.301, -1.725, 10.664], [-7.153, -4.775, 10.686], [-7.157, -0.403, 10.672], [-7.149, -9.15, 10.681], [-0.968, -0.402, 10.663], [-10.844, -8.332, 11.235], [-4.66, -8.33, 11.252], [-4.666, 0.418, 11.231], [-4.666, -3.954, 11.27], [-9.27, -6.152, 11.636], [-3.098, -6.144, 11.643], [-9.273, -10.525, 11.622], [-3.104, -1.779, 11.635], [-8.63, -8.289, 12.188], [-8.64, -3.909, 12.194], [-2.448, 0.463, 12.172], [-2.458, -3.911, 12.186], [-6.743, -6.946, 12.35], [-6.732, -2.573, 12.329], [-6.743, -11.333, 12.305], [-6.756, 1.805, 12.297], [-6.212, -4.809, 12.896], [-6.214, -0.426, 12.843], [-6.212, -9.204, 12.885], [-6.206, 3.929, 12.834], [-10.788, -7.059, 13.079], [-4.601, -7.062, 13.105], [-4.611, 1.721, 13.053], [-4.593, -2.664, 13.12], [-8.421, -6.09, 13.771], [-8.387, -1.673, 13.751], [-8.405, -10.48, 13.76], [-2.219, -1.692, 13.771], [-10.277, -4.843, 13.691], [-4.12, -4.822, 13.779], [-10.306, -9.214, 13.666], [-4.11, -0.393, 13.654], [-7.797, -8.335, 14.31], [-7.737, -3.877, 14.28], [-1.523, 0.414, 14.257], [-7.722, 0.487, 14.253], [-11.26, -0.348, 16.588], [-7.816, -1.332, 16.455], [-10.474, 2.736, 16.129], [-11.628, -3.4, 15.763], [-8.595, -4.715, 16.807], [-13.113, -6.422, 16.169], [-16.264, -3.009, 15.854], [-13.371, -10.62, 16.297], [-16.42, -6.971, 15.87], [-12.605, 1.319, 19.078], [-9.126, 1.004, 18.854], [-5.786, 0.349, 18.955], [-13.247, -2.186, 18.983], [-9.93, -2.424, 18.903], [-14.205, -5.409, 19.001], [-10.789, -5.96, 19.119], [-14.81, -8.711, 18.716], [-11.371, -9.3, 18.957], [-11.363, -0.584, 21.536], [-7.925, -1.071, 21.536], [-10.675, 2.819, 21.536], [-12.05, -3.988, 21.536], [-8.613, -4.474, 21.536], [-12.738, -7.391, 21.536], [-15.488, -3.502, 21.536], [-13.426, -10.794, 21.536], [-16.176, -6.905, 21.536], [-12.738, 1.36, 24.013], [-9.3, 0.874, 24.013], [-5.862, 0.388, 24.013], [-13.426, -2.043, 24.013], [-9.988, -2.529, 24.013], [-14.113, -5.446, 24.013], [-10.675, -5.932, 24.013], [-14.801, -8.85, 24.013], [-11.363, -9.336, 24.013]]}, "work_of_adhesion_is_capped": "The calculated work to part is larger than the metal's own work of cohesion, so the work of adhesion is the latter. The work to part is the interface's, and a margin of under about 0.1 J/m² doesn't settle which would break first.", "notes_on_the_results": {"warnings": ["The first layer's atoms have moved sideways against one another by 0.5 Å in rms, so that layer has turned or rearranged under the rest of the film, and the results are for that structure. In PET-MAD this placing takes 0.93 J/m² to part, against a median of 0.93 for all 16."]}, "run_times": ["search of a film's placings with PET-MAD (132 atoms): 97 s on 16 vCPUs (AMD EPYC).", "r²SCAN+rVV10 relaxation of a slab, 5 runs (36 to 132 atoms): 31 to 451 s each on 16 vCPUs (AMD EPYC)."]}